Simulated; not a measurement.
{"property": "binding of a point defect to a dislocation", "host": "Si", "host_structure": "diamond-cubic", "dislocation": "30° Shockley partial", "burgers_vector": "1/6⟨112⟩, 2.22 Å long", "line": "⟨110⟩", "glide_plane": "{111}", "form": "glide set, with its core atoms paired along the line", "defect": "Ti in place of Si", "series": ["Substitutes for Si, and its vacancy, at the 30° Shockley partial in Si, by defect", "Ti in place of Si at the dislocations of Si, by dislocation", "Substitutional Ti at the 30° Shockley partial in diamond-cubic elements, by host"], "definition": "The defect's energy in the perfect crystal less that at its best place found at the core, each over the same cell without it, so that a positive value means attraction. The defect is defined by the atoms added and removed, and may take any shape. The main value has the Fermi level at the middle of each method's own gap, and on each side the charge that HSE06 makes stable there, among those found. The cores' own bands keep their filling.", "cell": "A periodic cell of 576 atoms, 15.4 Å long along the line, has two straight dislocations of opposite sign, joined by a ribbon of intrinsic stacking fault. Each lies 18 Å from the nearest other, and the cell was strained to cancel its mean stress, except along the line. One dislocation takes the defect.", "method": "Plane-wave PAW DFT in our DFT code, at 0 K, with no vibrations or spin–orbit coupling. Every run has a cutoff of 330 eV (the middle of its fade, and below the program's default for many elements) and Gaussian smearing of 0.01 eV. r²SCAN relaxed the structures, at its own lattice. The values in HSE06 and a dielectric-dependent r²SCAN hybrid (8.5% exact exchange, which is 1/ε∞ in r²SCAN) are single points on those. Each supercell's energy follows our DFT code's search for lower electronic states, magnetic ones included. The reference is a perfect supercell of 576 atoms with the same length along the line. Forces are under 0.02 eV/Å, at the k-point (¼, ¼, ¼). Charged cells have Kumagai and Oba's correction, with r²SCAN's static permittivity (a mean of 11.7), and the two cells are aligned by the potential at the atoms farthest from the cores. A charge counts only where our own test finds its carriers bound to the defect, and not spread through the cell or along a core. A carrier that only a hybrid's own relaxation would trap is missed.", "search": "At the core the learned potential PET-MAD made 79 relaxations, from unlike sites and from random leaps. At each charge of the main search another learned potential relaxed 59 starts. DFT relaxed 12 structures: the lowest of those and some sites picked for their strain or bonding, and at other charges its own lowest and some with a bond opened, and some for their likeness to the crystal's best. The perfect crystal was searched likewise, with 11 in DFT.", "known_errors": "This kind of calculation missed its small check against measurements. In Si, r²SCAN binds neutral O 44% and neutral B 90% more strongly than measured, and neutral Au 53% more weakly, though measurements average over sites. A weaker check of sites, mostly against images of nitride alloys, passed with 9 of 10: in eight cases in GaN, AlN and diamond (four from one experiment) r²SCAN puts the solute on the observed side of the core, as its size alone would, and in GaN it picks the dislocation that gathers more Al, but not the one that gathers more Mg. Binding energies in other hosts, and the charge levels, are unchecked. In 15 repeats, a cell with 1.8 times the atoms changed r²SCAN's binding by 0.025 eV (3%) on average, and by up to 0.08 eV (20%) for a charged dopant in GaAs. In 5, a longer line changed it by 0.016 eV (1%) on average. In 29 random cases, two searches from different seeds, one twice as wide and neither with exchanges of atoms, gave main values within 0.05 eV in 25. For a vacancy and an interstitial in SiC they differed by 0.6 and 0.7 eV (19 and 66%). In 6 cases the energy at some charge differed by over 0.1 eV, so the other charges and the levels are less sure. On 67 bindings in 14 semiconductors, r²SCAN in VASP differed by 0.024 eV (2%) on average, and at most by 0.18 eV (43%), for Cu in InP. That leaves out five in which VASP ended in another spin state, and those in which it gave no value. In 58 tests of r²SCAN, PBEsol and RPBE on small cells, these settings gave forces within 0.5% of those at 600 eV with the default cores.", "charge": {"at_the_core": 0, "in_the_perfect_crystal": 0}, "binding_energy_eV": {"r²SCAN": 1.01, "HSE06": 0.97, "dielectric-dependent r²SCAN hybrid": 0.97}, "agreement": "All find attraction. They span 0.04 eV, or 4% of their mean size.", "by_charge": {"+2": {"r²SCAN at the core": "leaves holes in a band", "r²SCAN in the perfect crystal": "9 Si at 2.50–3.06 Å, 0.0 μB, and metastable, as freeing carriers to a band gains 0.60 eV"}, "+1": {"r²SCAN at the core": "not calculated", "r²SCAN in the perfect crystal": "9 Si at 2.50–2.96 Å, 1.0 μB, and metastable, as freeing carriers to a band gains 0.52 eV"}, "0": {"r²SCAN at the core": "7 Si at 2.45–2.93 Å, 0.0 μB", "r²SCAN in the perfect crystal": "4 Si at 2.50 Å, 0.0 μB", "binding_eV": {"r²SCAN": 1.01, "HSE06": 0.97}}, "−1": {"r²SCAN at the core": "7 Si at 2.46–2.92 Å, 1.0 μB, but not stable while the clean core is neutral, so the core itself may hold these carriers", "r²SCAN in the perfect crystal": "4 Si at 2.49 Å, 1.0 μB"}, "−2": {"r²SCAN at the core": "leaves electrons in a band", "r²SCAN in the perfect crystal": "leaves electrons in a band"}}, "charge_levels": {"about": "Transitions between the charges that count, in eV above the perfect crystal's valence edge, so with no shallow, hydrogen-like ones. HSE06 has only the charges that r²SCAN makes stable in or near its gap, at the core or in the crystal. The core's are given only within the window in which the clean core stays neutral, as judged by the clean array's bands and by opening a bond to trap two carriers.", "r²SCAN": {"crystal's_gap": 0.77, "in_the_perfect_crystal": "none found", "window": [0.14, 0.73], "at_the_core": "none found", "binding_eV_with_the_Fermi_level_at_the_window's_ends": [1.01, 1.01]}, "HSE06": {"crystal's_gap": 1.15, "in_the_perfect_crystal": {"0/−1": 0.96}, "window": [0.16, 1.11], "at_the_core": "none found", "binding_eV_with_the_Fermi_level_at_the_window's_ends": [0.97, 0.84]}}, "by_place": {"about": "r²SCAN's binding at each unlike place that it relaxed, with the charge 0 there and in the perfect crystal.", "columns": ["x from the core's middle (Å)", "y", "the clean site's volume (% over the crystal's)", "nearest atoms", "binding (eV)"], "rows": [[-0.6, 1.2, 1.1, "7 Si at 2.45–2.93 Å", 1.01], [0.6, 1.0, 1.9, "6 Si at 2.46–2.98 Å", 0.76], [-1.8, -0.2, 8.3, "4 Si at 2.49–2.53 Å", 0.42], [-1.0, 3.2, -5.0, "6 Si at 2.40–2.83 Å", 0.24], [-9.5, -8.8, 0.1, "4 Si at 2.50 Å", 0.02, "between the dislocations"]]}, "structures_in_r²SCAN": {"about": "Of the main states. Atoms are given in Å from the guest, with z along the line, and at the core y normal to {111}. The crystal's nearest neighbours are 2.36 Å apart. A Löwdin charge depends on its basis, and suits only a comparison of the two places.", "clean_core": {"period_ang": 7.7, "in_7.70_ang_of_line": {"rings_of_3_4_5_or_7_atoms": {"5": 3}, "atoms_without_their_four_usual_neighbours": {}}, "shortest_and_longest_bonds_ang": {"Si–Si": [2.31, 2.46]}, "least_and_greatest_bond_angle_deg": [90, 126]}, "at_the_core": {"ang_from_the_core's_middle": 1.3, "side": "the extra half-plane's (compressed)", "clean_site's_Voronoi_volume_percent_over_the_crystal's": 1.1, "clean_site's_neighbours": {"Si": 4}, "electron's_potential_energy_at_the_clean_site_over_the_far_atoms'_eV": 0.02, "nearest_atoms": "7 Si at 2.45–2.93 Å", "ang_off_its_site": 0.95, "host_atoms_that_moved_over_0.3_bonds": 0, "Lowdin_charge_e": 0.7, "moment_added_to_the_cell_muB": 0.0, "atoms": ["Ti 0.00 0.00 0.00", "Si 0.73 1.86 1.42", "Si 0.80 -0.47 -2.31", "Si -1.14 -1.33 1.78", "Si -2.51 -0.62 -0.23", "Si 2.28 -1.18 0.67", "Si -0.40 2.65 -0.55", "Si -1.36 -1.37 -2.20", "Si -2.58 1.76 -0.39", "Si 0.68 1.84 -2.53", "Si 3.79 -0.61 -1.06", "Si 2.88 2.66 1.09", "Si -0.44 2.63 3.30"]}, "in_the_perfect_crystal": {"nearest_atoms": "4 Si at 2.50 Å", "ang_off_its_site": 0.01, "host_atoms_that_moved_over_0.3_bonds": 0, "Lowdin_charge_e": 0.92, "moment_added_to_the_cell_muB": 0.0, "relaxation_volume_from_the_cell's_pressure_ang3": 9.2, "atoms": ["Ti 0.00 0.00 0.00", "Si 1.19 -0.84 -2.04", "Si 1.19 -0.84 2.04", "Si 0.00 2.50 0.00", "Si -2.36 -0.84 0.00", "Si 0.00 0.00 3.88", "Si 0.00 0.00 -3.88", "Si -1.12 3.17 -1.95", "Si -1.12 3.17 1.95", "Si -3.36 0.00 -1.95", "Si -3.36 0.00 1.95", "Si 2.25 3.17 0.00", "Si -2.24 -3.18 0.00", "Si 3.37 0.00 1.94", "Si 3.37 0.00 -1.94", "Si 1.13 -3.18 1.94", "Si 1.13 -3.18 -1.94"]}}, "run_times": ["r²SCAN relaxation of the host alone in the dipole's cell, with a search for lower electronic states, in our DFT code (576 atoms): 293 s on 32 vCPUs (AMD EPYC).", "a search of a defect's sites and shapes, with the learned potential PET-MAD, 2 runs (576 atoms): 232 to 274 s each on 16 vCPUs (AMD EPYC).", "r²SCAN relaxation of the defect in the dipole's cell, with a search for lower electronic states, in our DFT code, 5 runs (576 atoms): 2,791 to 4,709 s each on 32 vCPUs (Intel Xeon).", "relaxations with a learned potential, and not DFT, 8 runs (576 atoms): 5 to 15 s each on one shared H100.", "r²SCAN relaxation of the defect in the dipole's cell, with a search for lower electronic states, in our DFT code, 7 runs (576 atoms): 53 to 79 s each on one H100.", "HSE06 single point of the defect in the dipole's cell, with a search for lower electronic states, in our DFT code, 2 runs (576 atoms): 65 to 135 s each on one H100.", "HSE06 single point of the host alone in the dipole's cell, with a search for lower electronic states, in our DFT code (576 atoms): 46 s on one H100.", "r²SCAN relaxation of carriers that the clean core traps, in the dipole's cell, with a search for lower electronic states, in our DFT code, 2 runs (576 atoms): 335 to 360 s each on 32 vCPUs (AMD EPYC).", "dielectric-dependent r²SCAN hybrid single point of the defect in the dipole's cell, with a search for lower electronic states, in our DFT code (576 atoms): 78 s on one H100.", "dielectric-dependent r²SCAN hybrid single point of the host alone in the dipole's cell, with a search for lower electronic states, in our DFT code (576 atoms): 57 s on one H200.", "r²SCAN relaxation of the host alone in the perfect supercell, with a search for lower electronic states, in our DFT code (576 atoms): 321 s on 32 vCPUs (AMD EPYC).", "r²SCAN relaxation of the defect in the perfect supercell, with a search for lower electronic states, in our DFT code, 2 runs (576 atoms): 3,418 to 4,016 s each on 32 vCPUs (Intel Xeon).", "r²SCAN relaxation of the defect in the perfect supercell, with a search for lower electronic states, in our DFT code, 9 runs (576 atoms): 45 to 89 s each on one H100.", "HSE06 single point of the defect in the perfect supercell, with a search for lower electronic states, in our DFT code, 3 runs (576 atoms): 77 to 224 s each on one H100.", "HSE06 single point of the host alone in the perfect supercell, with a search for lower electronic states, in our DFT code (576 atoms): 47 s on one H100.", "dielectric-dependent r²SCAN hybrid single point of the defect in the perfect supercell, with a search for lower electronic states, in our DFT code (576 atoms): 85 s on one H100.", "dielectric-dependent r²SCAN hybrid single point of the host alone in the perfect supercell, with a search for lower electronic states, in our DFT code (576 atoms): 56 s on one H200."]}